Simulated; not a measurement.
{"formula": "CaAgVO4", "space_group": "Pnma", "property": "phonon spectrum", "method": {"name": "harmonic phonons by finite displacements in r²SCAN", "program": "The DFT code for the forces and phonopy 4.13 for the interpolation, with our own scripts for the force constants and sums", "known_error": "In our tests of r²SCAN on insulators without moments, the highest optical frequency at Γ, without any longitudinal shift, was typically 1.3% from the measured one (91 crystals) and the entropy at 298 K 1.2% (62), with nine in ten within about 6 and 4%, but one soft polar mode was 30% too low."}, "notes": ["The force constants are from frozen waves at 8 distinct wavevectors, on a superlattice that is at least 11 Å across.", "The LO–TO splitting is from Born charges and ε∞ found by perturbation theory with r²SCAN.", "The optical frequencies at Γ are without the shift of the longitudinal modes.", "The sums over the modes are given whether or not the crystal survives to each temperature, and leave out anharmonicity and thermal expansion.", "An instability between the calculated wavevectors could be missed, as could a weak one to a uniform strain.", "The Debye temperature is that of a Debye spectrum with the same mean frequency, and can lie far from the usual one, which rests on the sound waves.", "The dispersion's lines are in the reciprocal axes of the conventional cell, and run from Γ up to the wave that doubles the primitive cell. A point with * is interpolated, which is least sure for the lowest branches, and can make a real mode imaginary. At ζ = 0 the longitudinal modes have their shift for that direction.", "Wavevectors q are in the reciprocal axes of the conventional cell.", "The remaining notes are on the crystal's structure and ground state.", "r²SCAN puts Cu's and Ag's filled d levels too high, so such a compound's gap is typically 0.8 to 1.5 eV too narrow, and can close."], "values": {"has_imaginary_modes": false, "highest_frequency_cm-1": 914, "optical_frequencies_at_gamma_cm-1": [27, 34, 37, 38, 46, 50, 58, 72, 74, 74, 75, 79, 90, 94, 101, 113, 116, 134, 136, 141, 146, 159, 168, 170, 172, 173, 187, 193, 193, 194, 220, 221, 229, 230, 234, 236, 236, 240, 240, 272, 283, 284, 290, 295, 296, 308, 316, 326, 340, 342, 343, 345, 350, 352, 361, 364, 375, 379, 382, 392, 398, 398, 411, 424, 433, 738, 740, 742, 744, 777, 778, 802, 818, 820, 828, 835, 849, 861, 866, 870, 889], "highest_longitudinal_frequency_at_gamma_cm-1": 914, "frequencies_at_zone_boundary_cm-1": {"q = (0, 0, 1/2)": [29, 29, 36, 36, 37, 37, 41, 41, 58, 58, 72, 72, 76, 76, 102, 102, 109, 109, 124, 124, 127, 127, 142, 142, 151, 151, 161, 161, 169, 169, 179, 179, 222, 222, 230, 230, 235, 235, 235, 235, 259, 259, 284, 284, 288, 288, 298, 298, 312, 312, 335, 335, 347, 347, 347, 347, 358, 358, 371, 371, 379, 379, 396, 396, 415, 415, 428, 428, 740, 740, 742, 742, 795, 795, 811, 811, 826, 826, 844, 844, 861, 861, 903, 903], "q = (1/2, 0, 0)": [35, 35, 36, 36, 53, 53, 67, 67, 74, 74, 96, 96, 97, 97, 105, 105, 109, 109, 129, 129, 137, 137, 138, 138, 158, 158, 159, 159, 169, 169, 196, 196, 205, 205, 222, 222, 224, 224, 225, 225, 235, 235, 242, 242, 278, 278, 298, 298, 316, 316, 329, 329, 343, 343, 350, 350, 361, 361, 370, 370, 395, 395, 401, 401, 418, 418, 421, 421, 739, 739, 743, 743, 772, 772, 814, 814, 841, 841, 859, 859, 867, 867, 897, 897], "q = (1/2, 0, 1/2)": [35, 35, 36, 36, 67, 67, 69, 69, 81, 81, 88, 88, 97, 97, 100, 100, 121, 121, 123, 123, 128, 128, 129, 129, 165, 165, 167, 167, 180, 180, 195, 195, 200, 200, 201, 201, 228, 228, 233, 233, 243, 243, 243, 243, 276, 276, 285, 285, 318, 318, 327, 327, 350, 350, 351, 351, 354, 354, 370, 370, 400, 400, 404, 404, 418, 418, 420, 420, 741, 741, 741, 741, 786, 786, 799, 799, 846, 846, 846, 846, 881, 881, 890, 890], "q = (0, 1/2, 0)": [37, 37, 39, 39, 41, 41, 48, 48, 57, 57, 72, 72, 106, 106, 110, 110, 122, 122, 127, 127, 138, 138, 146, 146, 171, 171, 176, 176, 199, 199, 202, 202, 214, 214, 223, 223, 229, 229, 230, 230, 236, 236, 277, 277, 281, 281, 284, 284, 327, 327, 328, 328, 340, 340, 345, 345, 358, 358, 377, 377, 378, 378, 398, 398, 405, 405, 420, 420, 749, 749, 764, 764, 785, 785, 819, 819, 834, 834, 843, 843, 863, 863, 878, 878], "q = (0, 1/2, 1/2)": [37, 37, 38, 38, 41, 41, 50, 50, 71, 71, 76, 76, 85, 85, 96, 96, 108, 108, 135, 135, 141, 141, 171, 171, 176, 176, 181, 181, 190, 190, 199, 199, 207, 207, 211, 211, 228, 228, 239, 239, 240, 240, 280, 280, 284, 284, 284, 284, 317, 317, 329, 329, 339, 339, 349, 349, 357, 357, 370, 370, 393, 393, 396, 396, 405, 405, 424, 424, 760, 760, 764, 764, 766, 766, 818, 818, 834, 834, 836, 836, 862, 862, 888, 888], "q = (1/2, 1/2, 1/2)": [39, 39, 39, 39, 68, 68, 68, 68, 97, 97, 97, 97, 122, 122, 122, 122, 134, 134, 134, 134, 145, 145, 145, 145, 158, 158, 158, 158, 197, 197, 197, 197, 207, 207, 207, 207, 219, 219, 219, 219, 246, 246, 246, 246, 271, 271, 271, 271, 324, 324, 324, 324, 348, 348, 348, 348, 371, 371, 371, 371, 392, 392, 392, 392, 413, 413, 413, 413, 758, 758, 758, 758, 785, 785, 785, 785, 846, 846, 846, 846, 879, 879, 879, 879], "q = (1/2, 1/2, 0)": [39, 39, 39, 39, 60, 60, 60, 60, 96, 96, 96, 96, 113, 113, 113, 113, 131, 131, 131, 131, 147, 147, 147, 147, 169, 169, 169, 169, 193, 193, 193, 193, 215, 215, 215, 215, 224, 224, 224, 224, 246, 246, 246, 246, 262, 262, 262, 262, 329, 329, 329, 329, 343, 343, 343, 343, 372, 372, 372, 372, 387, 387, 387, 387, 414, 414, 414, 414, 758, 758, 758, 758, 788, 788, 788, 788, 855, 855, 855, 855, 871, 871, 871, 871]}, "dispersion_cm-1": {"(ζ, 0, 0)": {"ζ = 0": [0, 0, 0, 27, 34, 37, 38, 46, 50, 58, 72, 73, 74, 75, 79, 90, 94, 101, 113, 117, 134, 136, 141, 146, 159, 168, 170, 172, 173, 187, 193, 193, 194, 220, 221, 229, 234, 236, 236, 240, 240, 263, 272, 283, 284, 290, 296, 303, 308, 316, 326, 341, 342, 343, 345, 350, 352, 361, 364, 375, 379, 392, 393, 398, 398, 411, 424, 433, 738, 740, 742, 744, 777, 778, 818, 820, 824, 835, 849, 861, 866, 870, 886, 914], "ζ = 1/4*": [28, 30, 35, 37, 37, 50, 59, 64, 66, 72, 74, 78, 81, 88, 89, 99, 107, 109, 112, 112, 130, 135, 136, 142, 155, 160, 166, 175, 176, 183, 192, 201, 206, 210, 213, 229, 229, 230, 231, 232, 240, 248, 251, 265, 282, 285, 296, 300, 311, 316, 326, 338, 341, 345, 347, 352, 353, 365, 366, 373, 389, 394, 394, 397, 408, 417, 422, 429, 738, 739, 742, 744, 774, 775, 811, 820, 833, 839, 851, 861, 865, 878, 880, 910], "ζ = 1/2": [35, 35, 36, 36, 53, 53, 67, 67, 74, 74, 96, 96, 97, 97, 105, 105, 109, 109, 129, 129, 137, 137, 138, 138, 158, 158, 159, 159, 169, 169, 196, 196, 205, 205, 222, 222, 224, 224, 225, 225, 235, 235, 242, 242, 278, 278, 298, 298, 316, 316, 329, 329, 343, 343, 350, 350, 361, 361, 370, 370, 395, 395, 401, 401, 418, 418, 421, 421, 739, 739, 743, 743, 772, 772, 814, 814, 841, 841, 859, 859, 867, 867, 897, 897]}, "(0, ζ, 0)": {"ζ = 0": [0, 0, 0, 27, 34, 37, 38, 50, 58, 58, 72, 73, 74, 75, 79, 90, 94, 101, 116, 117, 134, 136, 141, 147, 159, 168, 170, 172, 173, 187, 193, 193, 194, 220, 221, 229, 231, 234, 236, 240, 240, 272, 283, 284, 290, 295, 296, 308, 313, 321, 326, 341, 342, 343, 345, 350, 352, 361, 364, 375, 379, 382, 392, 398, 398, 411, 423, 433, 738, 742, 744, 777, 778, 802, 818, 820, 828, 835, 849, 854, 861, 866, 870, 889], "ζ = 1/4*": [29, 31, 35, 37, 37, 39, 42, 48, 53, 70, 72, 72, 85, 89, 97, 102, 111, 117, 125, 129, 131, 137, 146, 149, 166, 170, 171, 175, 176, 184, 184, 186, 206, 218, 228, 231, 231, 232, 235, 238, 239, 273, 275, 281, 283, 287, 288, 290, 319, 323, 328, 338, 341, 344, 348, 349, 351, 362, 371, 374, 379, 381, 389, 396, 406, 408, 423, 425, 743, 747, 755, 766, 781, 806, 807, 823, 830, 832, 845, 850, 864, 867, 868, 885], "ζ = 1/2": [37, 37, 39, 39, 41, 41, 48, 48, 57, 57, 72, 72, 106, 106, 110, 110, 122, 122, 127, 127, 138, 138, 146, 146, 171, 171, 176, 176, 199, 199, 202, 202, 214, 214, 223, 223, 229, 229, 230, 230, 236, 236, 277, 277, 281, 281, 284, 284, 327, 327, 328, 328, 340, 340, 345, 345, 358, 358, 377, 377, 378, 378, 398, 398, 405, 405, 420, 420, 749, 749, 764, 764, 785, 785, 819, 819, 834, 834, 843, 843, 863, 863, 878, 878]}, "(0, 0, ζ)": {"ζ = 0": [0, 0, 0, 27, 34, 37, 38, 46, 50, 58, 72, 73, 74, 75, 79, 90, 94, 108, 113, 117, 134, 136, 141, 146, 159, 168, 170, 172, 173, 187, 193, 194, 194, 220, 221, 229, 231, 234, 236, 236, 240, 267, 283, 284, 290, 295, 296, 308, 313, 316, 326, 341, 342, 343, 345, 352, 354, 361, 364, 375, 379, 382, 392, 398, 398, 423, 431, 435, 738, 740, 742, 744, 778, 802, 814, 820, 828, 828, 835, 849, 861, 866, 889, 912], "ζ = 1/4*": [18, 22, 30, 33, 37, 38, 47, 49, 49, 52, 69, 72, 73, 75, 87, 100, 102, 108, 113, 122, 130, 133, 140, 152, 153, 155, 169, 171, 172, 174, 178, 188, 208, 224, 229, 229, 234, 235, 236, 238, 240, 267, 283, 284, 290, 292, 296, 306, 309, 315, 329, 341, 344, 345, 345, 350, 354, 361, 367, 374, 379, 381, 396, 397, 400, 425, 427, 432, 739, 740, 742, 743, 783, 802, 813, 815, 827, 827, 838, 847, 860, 863, 894, 910], "ζ = 1/2": [29, 29, 36, 36, 37, 37, 41, 41, 58, 58, 72, 72, 76, 76, 102, 102, 109, 109, 124, 124, 127, 127, 142, 142, 151, 151, 161, 161, 169, 169, 179, 179, 222, 222, 230, 230, 235, 235, 235, 235, 259, 259, 284, 284, 288, 288, 298, 298, 312, 312, 335, 335, 347, 347, 347, 347, 358, 358, 371, 371, 379, 379, 396, 396, 415, 415, 428, 428, 740, 740, 742, 742, 795, 795, 811, 811, 826, 826, 844, 844, 861, 861, 903, 903]}}, "density_of_states": {"bin_width_cm-1": 50, "percent_of_modes": [6, 10, 11, 10, 12, 7, 9, 10, 5, 0, 0, 0, 0, 0, 3, 5, 6, 5, 0]}, "mean_frequency_cm-1": 332, "mean_frequency_by_element_cm-1": {"Ag": 76, "Ca": 210, "V": 407, "O": 408}, "debye_temperature_of_the_mean_frequency_K": 637, "widest_gap_cm-1": 303, "branch_groups": [{"branches": 68, "range_cm-1": [0, 435], "kinetic_energy_percent": {"O": 53, "Ag": 18, "Ca": 18, "V": 12}}, {"branches": 16, "range_cm-1": [738, 914], "kinetic_energy_percent": {"O": 75, "V": 25}}], "zero_point_energy_meV_per_atom": 61.8, "vibrational_free_energy_meV_per_atom": {"50 K": 61, "100 K": 58, "200 K": 45, "298 K": 23, "600 K": -80, "1000 K": -273}, "vibrational_entropy_J_per_K_mol_atoms": {"50 K": 3.1, "100 K": 8.3, "200 K": 17.6, "298 K": 24.8, "600 K": 39.9, "1000 K": 52.0}, "isochoric_heat_capacity_J_per_K_mol_atoms": {"50 K": 4.9, "100 K": 10.3, "200 K": 16.5, "298 K": 19.6, "600 K": 23.1, "1000 K": 24.2}, "isochoric_specific_heat_at_298_K_J_per_g_K": 0.521, "mean_on_site_force_constant_N_per_m": {"Ag": 58, "Ca": 120, "V": 755, "O": 219}, "rms_displacement_along_one_axis_at_298_K_Å": {"Ag": 0.158, "Ca": 0.095, "V": 0.078, "O": 0.11}, "rms_displacement_along_one_axis_at_0_K_Å": {"Ag": 0.053, "Ca": 0.05, "V": 0.039, "O": 0.064}, "rms_displacement_by_axis_at_298_K_Å": {"Ag": {"a": 0.117, "b": 0.216, "c": 0.122}, "Ca": {"a": 0.083, "b": 0.1, "c": 0.099}, "V": {"a": 0.08, "b": 0.076, "c": 0.078}, "O": {"a": 0.104, "b": 0.114, "c": 0.113}}}, "structure": {"cell": {"a": 7.035, "b": 5.896, "c": 9.346}, "sites": [["Ag", "4c", 0.2166, 0.25, 0.062], ["Ca", "4c", 0.4988, 0.25, 0.7651], ["V", "4c", 0.2417, 0.25, 0.3967], ["O", "4c", 0.0316, 0.25, 0.4844], ["O", "4c", 0.4191, 0.25, 0.5207], ["O", "8d", 0.2434, 0.509, 0.79]], "relaxed_in": "r²SCAN", "starting_structure": "a calculated one from the Materials Cloud three-dimensional crystals database, as copied in the data set Massive Atomic Diversity"}, "ground_state": {"method": "r²SCAN", "program": "dft", "energy_above_hull_meV_per_atom": 0, "magnetic_order": "none"}, "notes_on_the_results": {"notes": ["The zone's boundary is listed only where a wave doubles the cell. The softest mode there has 80% of its kinetic energy on Ag, and moves the atoms mostly along b. Ag moves furthest."]}, "run_times": {"this_property": ["r²SCAN single point (28 atoms, 64 k-points): 41 s on 4 vCPUs (AMD EPYC).", "r²SCAN single point, 109 runs: from 20 s (28 atoms, 64 k-points) to 69 s (56 atoms, 32 k-points) on 16 vCPUs (AMD EPYC), summing to 79 min.", "r²SCAN DFPT permittivity and Born charges with their ground state (28 atoms, 54 k-points, further k-points of its own for the field's response): 41 s on 16 vCPUs (AMD EPYC).", "phonopy, phonon spectrum and thermal properties from given force constants (28 atoms): 6 s on 4 vCPUs (AMD EPYC).", "phonopy, phonon density of states from given force constants (28 atoms): 3 s on 4 vCPUs (AMD EPYC).", "phonopy, phonon dispersion from given force constants (28 atoms): 2 s on 4 vCPUs (AMD EPYC).", "Together these used 21 vCPU-hours."]}}